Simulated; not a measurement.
{"formula": "K2CuP4O12", "space_group": "Cc", "property": "Bader charges", "method": {"name": "r²SCAN+U (U = 3 eV on Cu), with Bader's analysis of the density", "program": "our DFT code", "known_error": "In our tests on over 100 crystals, our DFT code's and VASP's mean charges of an element differed by 0.01 e in the median, and by about 0.3 e at most, in perchlorates, where our DFT code's match a calculation with all the electrons."}, "notes": ["Sites are numbered by element in the order of the structure's list, and are given only where an element's atoms differ by 0.05 e or more.", "A Bader charge is not an oxidation state: in a salt it's usually smaller, and in an alloy it also counts how the atoms share the space.", "Our own script averages the atoms' charges, and gives any maximum of the density on a bond between two like atoms of a non-metal or metalloid to those atoms.", "The remaining notes are on the crystal's structure and ground state.", "In our tests on ten oxides and oxychlorides of divalent Cu, the gap in r²SCAN with a U missed measured ones by 0.4 eV on average, and was from 1.0 too narrow to 0.4 too wide.", "r²SCAN+U can choose the wrong magnetic order, or give one to a crystal that really has none."], "caution": "The crystal's structure or ground state is in some doubt; see the notes after the results.", "structure": {"cell": {"a": 10.93, "b": 12.225, "c": 7.907, "beta": 100.58}, "sites": [["K", "4a", 0, 0.1283, 0], ["K", "4a", 0.1963, 0.3618, 0.809], ["Cu", "4a", 0.3633, 0.1585, 0.1513], ["P", "4a", 0.0269, 0.1583, 0.4815], ["P", "4a", 0.1836, 0.3139, 0.3245], ["P", "4a", 0.2489, 0.0703, 0.7351], ["P", "4a", 0.4795, 0.0744, 0.5953], ["O", "4a", -0.0036, 0.3527, 0.9519], ["O", "4a", 0.0782, 0.2233, 0.3318], ["O", "4a", 0.0989, 0.4169, 0.2489], ["O", "4a", 0.1455, 0.0876, 0.5654], ["O", "4a", 0.2184, 0.1365, 0.8788], ["O", "4a", 0.2534, 0.2791, 0.1864], ["O", "4a", 0.2528, 0.3433, 0.4964], ["O", "4a", 0.2631, 0.0512, 0.2531], ["O", "4a", 0.37, 0.1233, 0.6816], ["O", "4a", 0.4329, 0.4189, 0.8914], ["O", "4a", 0.4624, 0.046, 0.0659], ["O", "4a", 0.4957, 0.2643, 0.1144]], "relaxed_in": "r²SCAN+U (U = 3 eV on Cu)", "starting_structure": "a calculated one from the Materials Project"}, "values": {"mean_charges_e": {"K": 0.9, "Cu": 1.38, "P": 3.87, "O": -1.55}, "charges_of_unlike_sites_e": {"O1": -1.55, "O2": -1.61, "O3": -1.6, "O4": -1.62, "O5": -1.54, "O6": -1.5, "O7": -1.55, "O8": -1.5, "O9": -1.61, "O10": -1.55, "O11": -1.5, "O12": -1.51}, "mean_basin_volumes_Å3": {"K": 19.7, "Cu": 9.7, "P": 2.9, "O": 16.1}}, "ground_state": {"method": "r²SCAN+U", "program": "our DFT code", "energy_above_hull_meV_per_atom": 0, "magnetic_order": "ferromagnetic", "kind_of_order_is_decided_in_this_method": false}, "notes_on_the_results": {"notes": ["The basins leave out 2% of the cell, where the density is under 0.001 electrons per bohr³.", "The remaining notes are on the crystal's structure and ground state.", "The magnetic order is undecided, since the lowest states are too close to rank with confidence.", "The gap depends on the order: in r²SCAN+U and on the same k-points, another state, with opposed spins and no net moment, has a gap that is 0.06 eV wider."]}, "run_times": {"this_property": ["Our DFT code, r²SCAN+U single point with Bader charges (38 atoms, 75 k-points, spin-polarised): 2.0 min on 16 vCPUs (AMD EPYC)."]}}